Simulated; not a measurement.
{"formula": "C20H18F8I2N4O2", "space_group": "P-1", "property": "Bader charges", "method": {"name": "r²SCAN+rVV10, with Bader's analysis of the density", "program": "our DFT code", "known_error": "In our tests on over 100 crystals, our DFT code's and VASP's mean charges of an element differed by 0.01 e in the median, and by about 0.3 e at most, in perchlorates, where our DFT code's match a calculation with all the electrons."}, "notes": ["Sites are numbered by element in the order of the structure's list, and are given only where an element's atoms differ by 0.05 e or more.", "A Bader charge is not an oxidation state: in a salt it's usually smaller, and in an alloy it also counts how the atoms share the space.", "Our own script averages the atoms' charges, and gives any maximum of the density on a bond between two like atoms of a non-metal or metalloid to those atoms.", "The values leave out spin–orbit coupling.", "The remaining notes are on the crystal's structure and ground state.", "In a crystal of molecules, the gap in r²SCAN+rVV10 was typically 35 to 45% narrower than by G₀W₀ in our tests."], "structure": {"cell": {"a": 4.893, "b": 10.611, "c": 11.957, "alpha": 69.65, "beta": 90.09, "gamma": 88.23}, "sites": [["C", "2i", 0.0224, 0.4613, 0.3469], ["C", "2i", 0.0265, 0.5615, 0.5195], ["C", "2i", 0.2217, 0, 0.8123], ["C", "2i", 0.276, 0.1755, 0.9031], ["C", "2i", 0.3672, 0.1087, 0.8179], ["C", "2i", 0.3588, 0.9092, 0.342], ["C", "2i", 0.4055, 0.3192, 0.0148], ["C", "2i", 0.4188, 0.8454, 0.2611], ["C", "2i", 0.4602, 0.5453, 0.035], ["C", "2i", 0.4867, 0.983, 0.6597], ["H", "2i", 0.0559, 0.9613, 0.8736], ["H", "2i", 0.1835, 0.3322, 0.0148], ["H", "2i", 0.1957, 0.8761, 0.4056], ["H", "2i", 0.2372, 0.5609, 0.0325], ["H", "2i", 0.3034, 0.7602, 0.2604], ["H", "2i", 0.331, 0.7788, 0.0729], ["H", "2i", 0.4806, 0.5031, 0.8712], ["H", "2i", 0.4711, 0.0713, 0.4007], ["H", "2i", 0.4721, 0.267, 0.1074], ["O", "2i", 0.0322, 0.1746, 0.9314], ["N", "2i", 0.2811, 0.9382, 0.7352], ["N", "2i", 0.4686, 0.2364, 0.9433], ["I", "2i", 0.0753, 0.7181, 0.6947], ["F", "2i", 0.1396, 0.3348, 0.5458], ["F", "2i", 0.1384, 0.4341, 0.7205], ["F", "2i", 0.2842, 0.4944, 0.3206], ["F", "2i", 0.2884, 0.596, 0.4951]], "relaxed_in": "r²SCAN+rVV10", "starting_structure": "a measured one from the Crystallography Open Database"}, "values": {"mean_charges_e": {"C": 0.54, "H": 0.11, "O": -1.26, "N": -1.32, "I": 0.21, "F": -0.67}, "charges_of_unlike_sites_e": {"C1": 1.12, "C2": 1.28, "C3": 0.57, "C4": 1.55, "C5": -0.02, "C6": -0.01, "C7": 0.37, "C8": -0.02, "C9": 0.03, "C10": 0.53, "H1": 0.13, "H2": 0.05, "H3": 0.08, "H4": -0.01, "H5": 0.09, "H6": 0.5, "H7": 0.02, "H8": 0.07, "H9": 0.03}, "mean_basin_volumes_Å3": {"C": 8.4, "H": 6.1, "O": 17.4, "N": 14.3, "I": 44.4, "F": 14.3}}, "ground_state": {"method": "r²SCAN+rVV10", "program": "our DFT code", "energy_above_hull_meV_per_atom": 309, "magnetic_order": "none"}, "run_times": {"this_property": ["Our DFT code, r²SCAN+rVV10 single point with Bader charges (54 atoms, 72 k-points): 26 s on 16 vCPUs (AMD EPYC)."]}}